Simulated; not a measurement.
{"formula": "Si2Se3S", "space_group": "Cm", "property": "self-trapping of a carrier as a small polaron", "of": {"carrier": "electron"}, "method": {"name": "r²SCAN+rVV10 supercell at one k-point, searched from several distortions in PBEsol, with the carrier's self-interaction avoided by taking its energy from an orbital of the distorted, neutral cell and its forces from a run with a twentieth of it, and corrected for the cell's size", "program": "VASP 6.6.1, with our DFT code for the permittivities, and pydefect 0.10.1 for the correction", "known_error": "In 34 cases in oxides and halides, of which only three were free holes, it agreed with measurement on whether a carrier traps itself."}, "notes": ["A starting distortion around a single atom was calculated for Si, and for no other element.", "Only a few of the crystal's bonds and sites were distorted, so a trap elsewhere isn't ruled out.", "The remaining notes are on the crystal's structure and ground state.", "The gap in r²SCAN+rVV10 is typically 20 to 30% too narrow, by our tests."], "values": {"trapping_energy_eV": 0.0}, "structure": {"cell": {"a": 11.293, "b": 5.759, "c": 5.856, "beta": 121.02}, "sites": [["Si", "4b", 0, 0.2467, 0], ["Se", "2a", 0.1249, 0, 0.3472], ["Se", "2a", 0.3727, 0, 0.0863], ["Se", "2a", 0.6225, 0, 0.9012], ["S", "2a", 0.8865, 0, 0.6876]], "relaxed_in": "r²SCAN+rVV10", "starting_structure": "a calculated one from the Open Quantum Materials Database"}, "ground_state": {"method": "r²SCAN+rVV10", "program": "our DFT code", "energy_above_hull_meV_per_atom": 17, "magnetic_order": "none"}, "notes_on_the_results": {"notes": ["The supercell has 48 atoms, and its images lie 11.5 Å apart. In that cell, at one mean-value k-point, away from Γ, VASP relaxed two starting distortions with PBEsol, and then with r²SCAN+rVV10 the lowest that stayed localised and the likeliest that didn't. In r²SCAN+rVV10, at that k-point, the undistorted cell's lowest empty orbital is 46% on Se, 45% on Si and 10% on S, counting only what lies within spheres about the atoms, which would miss much of it if it is s-like.", "No self-trapped electron was found. Held on and around one Si (one with 1 S and 3 Se neighbours), it costs 0.33 eV more than a free electron at the conduction-band bottom, and is on the verge of spreading out. So the trapping energy is given as 0. A large polaron, wider than the cell, isn't ruled out."]}, "run_times": {"this_property": ["Our DFT code, r²SCAN single point, 2 runs (6 atoms): 9 s (60 k-points) and 13 s (245 k-points) on 4 vCPUs (AMD EPYC).", "Our DFT code, r²SCAN single point with band energies, 2 runs (6 atoms, 60 k-points): 8 s (bands at 15 k-points) and 16 s (bands at 118 k-points) on 4 vCPUs (AMD EPYC).", "Our DFT code, r²SCAN DFPT Γ-point phonons, permittivity and Born charges with their ground state (6 atoms, 120 k-points, further k-points of its own for the field's response): 22 s on 16 vCPUs (AMD EPYC).", "pydefect, finite-size charge corrections, 3 runs: 2 to 4 s each on 4 vCPUs, summing to 9 s."]}}